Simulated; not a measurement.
{"formula": "CaAgP", "space_group": "Pnma", "property": "infrared spectrum", "method": {"name": "r²SCAN, from the harmonic vibrations at Γ and the Born charges", "program": "dft", "known_error": "In our tests of r²SCAN on 200 measured infrared and Raman lines of 41 crystals, half of the frequencies were within 1.6% and nine in ten within 7%, soft ones worst, but no intensity was compared with a measurement."}, "notes": ["By symmetry, the optical modes are 6Ag + 3B1g + 6B2g + 3B3g, seen in Raman spectra alone; 5B1u + 2B2u + 5B3u, seen in infrared spectra alone; and 3Au, seen in neither.", "Only a few kinds of bond are examined in naming a mode's motion, so it may also stretch others.", "The lines are at their harmonic, transverse frequencies. Stability away from Γ wasn't calculated. Intensities are areas, averaged over directions and for a mole of the formula as it's written. A relative one has the largest as 100, and is null where symmetry forbids the line. Brackets give the direction of the field that is absorbed. Only the main shares of the kinetic energy are given."], "caution": "Some of these results are doubtful; see the notes after them.", "structure": {"cell": {"a": 7.143, "b": 4.18, "c": 8.02}, "sites": [["Ca", "4c", 0.0313, 0.25, 0.1828], ["Ag", "4c", 0.141, 0.25, 0.5596], ["P", "4c", 0.2527, 0.25, 0.8759]], "relaxed_in": "r²SCAN", "starting_structure": "a calculated one from the Open Quantum Materials Database"}, "values": {"infrared_active_lines": 12, "strongest_line_cm-1": 231, "its_intensity_km_per_mol": 438, "total_intensity_km_per_mol": 1303, "highest_polar_longitudinal_frequency_cm-1": 295, "lines": [{"frequency_cm-1": 62, "symmetry": "B1u (∥ c)", "relative_intensity": 0, "raman_active": false, "kinetic_energy": "Ag 97%"}, {"frequency_cm-1": 67, "symmetry": "Au", "relative_intensity": null, "raman_active": false, "kinetic_energy": "Ag 98%"}, {"frequency_cm-1": 68, "symmetry": "Ag", "relative_intensity": null, "raman_active": true, "kinetic_energy": "Ag 91%"}, {"frequency_cm-1": 77, "symmetry": "B2g", "relative_intensity": null, "raman_active": true, "kinetic_energy": "Ag 99%"}, {"frequency_cm-1": 78, "symmetry": "B1g", "relative_intensity": null, "raman_active": true, "kinetic_energy": "Ag 96%"}, {"frequency_cm-1": 79, "symmetry": "B3u (∥ a)", "relative_intensity": 2, "raman_active": false, "kinetic_energy": "Ag 80%"}, {"frequency_cm-1": 82, "symmetry": "B3g", "relative_intensity": null, "raman_active": true, "kinetic_energy": "Ag 94%"}, {"frequency_cm-1": 86, "symmetry": "Ag", "relative_intensity": null, "raman_active": true, "kinetic_energy": "Ag 94%"}, {"frequency_cm-1": 96, "symmetry": "B2g", "relative_intensity": null, "raman_active": true, "kinetic_energy": "Ag 97%"}, {"frequency_cm-1": 106, "symmetry": "B3u (∥ a)", "relative_intensity": 4, "raman_active": false, "kinetic_energy": "Ag 45%, Ca 31%, P 23%", "motion": "stretches Ag–P"}, {"frequency_cm-1": 124, "symmetry": "B2u (∥ b)", "relative_intensity": 0, "raman_active": false, "kinetic_energy": "Ca 44%, Ag 39%, P 17%"}, {"frequency_cm-1": 143, "symmetry": "Ag", "relative_intensity": null, "raman_active": true, "kinetic_energy": "Ca 81%"}, {"frequency_cm-1": 149, "symmetry": "B1g", "relative_intensity": null, "raman_active": true, "kinetic_energy": "Ca 76%, P 24%"}, {"frequency_cm-1": 155, "symmetry": "Au", "relative_intensity": null, "raman_active": false, "kinetic_energy": "Ca 96%"}, {"frequency_cm-1": 155, "symmetry": "B1u (∥ c)", "relative_intensity": 0, "raman_active": false, "kinetic_energy": "Ca 43%, Ag 36%, P 21%"}, {"frequency_cm-1": 171, "symmetry": "Ag", "relative_intensity": null, "raman_active": true, "kinetic_energy": "Ca 50%, P 44%"}, {"frequency_cm-1": 176, "symmetry": "B3g", "relative_intensity": null, "raman_active": true, "kinetic_energy": "Ca 98%"}, {"frequency_cm-1": 176, "symmetry": "B3u (∥ a)", "relative_intensity": 0, "raman_active": false, "kinetic_energy": "Ca 80%"}, {"frequency_cm-1": 197, "symmetry": "B2g", "relative_intensity": null, "raman_active": true, "kinetic_energy": "Ca 87%"}, {"frequency_cm-1": 214, "symmetry": "B1u (∥ c)", "relative_intensity": 17, "raman_active": false, "kinetic_energy": "P 72%, Ca 23%", "motion": "stretches Ag–P"}, {"frequency_cm-1": 215, "symmetry": "B3u (∥ a)", "relative_intensity": 96, "raman_active": false, "kinetic_energy": "P 54%, Ca 45%", "motion": "stretches Ag–P"}, {"frequency_cm-1": 222, "symmetry": "B3g", "relative_intensity": null, "raman_active": true, "kinetic_energy": "P 94%", "motion": "stretches Ag–P"}, {"frequency_cm-1": 224, "symmetry": "Au", "relative_intensity": null, "raman_active": false, "kinetic_energy": "P 94%", "motion": "stretches Ag–P"}, {"frequency_cm-1": 228, "symmetry": "B1u (∥ c)", "relative_intensity": 71, "raman_active": false, "kinetic_energy": "P 52%, Ca 47%"}, {"frequency_cm-1": 231, "symmetry": "B2g", "relative_intensity": null, "raman_active": true, "kinetic_energy": "Ca 90%"}, {"frequency_cm-1": 231, "symmetry": "B2u (∥ b)", "relative_intensity": 100, "raman_active": false, "kinetic_energy": "P 65%, Ca 34%", "motion": "stretches Ag–P"}, {"frequency_cm-1": 240, "symmetry": "Ag", "relative_intensity": null, "raman_active": true, "kinetic_energy": "P 73%, Ca 24%", "motion": "stretches Ag–P"}, {"frequency_cm-1": 251, "symmetry": "Ag", "relative_intensity": null, "raman_active": true, "kinetic_energy": "P 59%, Ca 39%", "motion": "stretches Ag–P"}, {"frequency_cm-1": 252, "symmetry": "B2g", "relative_intensity": null, "raman_active": true, "kinetic_energy": "P 98%", "motion": "stretches Ag–P"}, {"frequency_cm-1": 253, "symmetry": "B1g", "relative_intensity": null, "raman_active": true, "kinetic_energy": "P 73%, Ca 23%", "motion": "stretches Ag–P"}, {"frequency_cm-1": 258, "symmetry": "B1u (∥ c)", "relative_intensity": 3, "raman_active": false, "kinetic_energy": "Ca 62%, P 37%"}, {"frequency_cm-1": 266, "symmetry": "B2g", "relative_intensity": null, "raman_active": true, "kinetic_energy": "P 80%, Ca 19%", "motion": "stretches Ag–P"}, {"frequency_cm-1": 269, "symmetry": "B3u (∥ a)", "relative_intensity": 4, "raman_active": false, "kinetic_energy": "P 89%", "motion": "stretches Ag–P"}]}, "ground_state": {"method": "r²SCAN", "program": "dft", "energy_above_hull_meV_per_atom": 12, "magnetic_order": "none"}, "notes_on_the_results": {"notes": ["The second strongest line, at 215 cm⁻¹, is 96% as strong as the strongest, so a small error could make them change places.", "The Born charges, as means over directions and each element's atoms, are 2.31 for Ca, 0.77 for Ag and −3.07 for P.", "The remaining notes are on the crystal's structure and ground state.", "The crystal lies 12 meV per atom above another structure of this formula, a measured one (COD 7209300) in space group P-62m.", "At its size, the gap in r²SCAN is typically 20 to 40% too narrow, by our tests, and can be under half the real one."]}, "run_times": {"this_property": ["r²SCAN DFPT Γ-point phonons, permittivity and Born charges with their ground state (12 atoms, 168 k-points, further k-points of its own for the field's response): 99 s on 16 vCPUs (Intel Xeon)."]}}